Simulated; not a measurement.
{"material": "LiGa", "space_group": "Fd-3m (227)", "method": "Plane-wave PAW DFT in our DFT code, on a perfect, fully ordered crystal, which may really be disordered, or stable only at another pressure or temperature. The main method, r²SCAN, relaxed it at 0 K within its space group, and searched its primitive cell for a lower electronic or magnetic state. Its Fermi surface is in r²SCAN, PBEsol, LAK (the meta-GGA of Lebeda, Aschebrock and Kümmel), HSE06 and r²SCAN with spin–orbit coupling, all from that structure and any moments, with no further search. Spin–orbit coupling is left out unless it's named. The interpolated bands were cut into sheets at a row of energies, for a thermal mean at 295 K, and Chambers's formula was summed over the electrons' semiclassical orbits on them, without magnetic breakdown. Except in any section on phonons, the scattering isn't calculated. Every state is assumed to have either the same mean free path λ or the same relaxation time, whose size then cancels from the weak-field Hall coefficient. In r²SCAN with spin–orbit coupling the sheets are the program's coarser ones, since the run with the usual ones failed. The Hall tensors for assumed scattering in r²SCAN with spin–orbit coupling, at 295 K, and any bands' parts of them, come instead from further runs, in which our own code summed the weak-field limit of Chambers's formula over the sheets' triangles, with no orbits. Those sheets were cut at the usual accuracy.", "definitions": "The Hall tensor R is that of E = (R B) × J, and is negative for electrons. Its mean is a third of its trace. The Hall density is 1/|eR|, from that mean, and counts the carriers only for a single round pocket. ρλ is the resistivity times an equal path, and its mean is that of the mean conductivity. The Hall mobility is the size of the mean R over the mean resistivity, so in an anisotropic metal it mixes directions. It's left out where the anisotropy is extreme, or puts it above the mobility for every choice of axes. The ballistic conductance is per area of the named plane. x lies along a, y in the plane of a and b, and z at right angles to both.", "tests": "Our tests, as shares of a Hall tensor's largest component (or of 0.5e-10 m³/C, if that is more), for assumed scattering: in the main method, finer meshes and sheets moved about 4,000 metals' tensors at 0 K by a median 0.3%, about one in 100 by over 10%, and the worst by 56%. Our own sum over the triangles stands in for the orbits where the usual sheets failed, where ρλ differs over tenfold between directions, or where the tensors at 0 and 295 K lie very far apart. In PBEsol, VASP with BoltzTraP2 repeated 131 cells of up to 8 atoms within a median 2.5% for equal paths and 5% for equal times, though a tenth were over about 20% off, and the worst 73%. The finer settings moved the mean transverse magnetoresistance at 100 T nm by a median 0.3% of itself and up to 20%, where it's over 0.001%. HSE06's k-mesh is twice as coarse as the others', and neither it nor the phonons' meshes were tested.", "lab_check": "Our Hall coefficients missed their lab check, which was fixed beforehand for equal paths. In 15 nonmagnetic compounds at room temperature, two of them silicides and none an aluminide, the main method's differed from the measured ones by a median 59%, with one sign wrong, and 5 of 14 elements' signs were wrong too. For equal times the compounds' differed by 57%, with no sign wrong. With the phonons' own scattering they differed by 39%, with no sign wrong, in the 14 that gave a value. Most of the measurements are of films or were read off figures, and three doubtful ones were left out. Other studies of three of our worst misses, which we looked for only afterwards, differ from those used by up to tenfold and lie nearer to ours, so these figures may overstate our errors up to twofold.", "series": ["The Ga–Li system: Hall coefficients", "Crystals in Fd-3m with 2 Li and 2 X in the primitive cell: Hall coefficients"], "doubts": ["Some of these results are doubtful; see the notes after them."], "with_the_phonons'_scattering": {"method": "The linearised Boltzmann equation was solved at 295 K, at each functional's own 0 K lattice and without spin–orbit coupling, with harmonic phonons and their couplings from density-functional perturbation theory. It leaves out thermal expansion, anharmonicity, defects and all other scattering. The mean free path is ρλ over the resistivity, averaged over three axes.", "by_method": {"r²SCAN": {"Hall_coefficient_1e-10_m3_C": 174.0, "resistivity_uohm_cm": 37.7, "mean_free_path_nm": 20.8, "Hall_mobility_cm2_V_s": 460.0, "cell_lengths_A": [6.172, 6.172, 6.172]}, "PBEsol": {"Hall_coefficient_1e-10_m3_C": 58.8, "resistivity_uohm_cm": 36.4, "mean_free_path_nm": 11.5, "Hall_mobility_cm2_V_s": 160.0, "cell_lengths_A": [6.155, 6.155, 6.155]}, "RPBE": {"Hall_coefficient_1e-10_m3_C": 11.5, "resistivity_uohm_cm": 34.7, "mean_free_path_nm": 9.59, "Hall_mobility_cm2_V_s": 33.0, "cell_lengths_A": [6.341, 6.341, 6.341]}}, "the_resistivity's_lab_check": "This method missed its lab check. At room temperature the main method differed from the measured phonon-limited resistivities of 10 compounds by a factor of 1.6 on average (7 too low). Studies of one compound can differ by 70%. It differed from 16 less certain values, most of which include defects' resistance, by a factor of 1.9 on average (15 too low)."}, "Hall_coefficient_at_295_K_for_assumed_scattering_1e-10_m3_C": {"r²SCAN": {"equal_mean_free_paths": 8.66, "equal_relaxation_times": 109.0}, "PBEsol": {"equal_mean_free_paths": -7.41, "equal_relaxation_times": 32.4}, "LAK": {"equal_mean_free_paths": 7.99, "equal_relaxation_times": 82.9}, "HSE06": {"equal_mean_free_paths": 21.0, "equal_relaxation_times": 124.0}, "r²SCAN with spin–orbit coupling": {"equal_mean_free_paths": 7.11, "equal_relaxation_times": 100.0}}, "its_mean_for_equal_paths": {"sign": "The methods disagree on its sign.", "range_across_methods_1e-10_m3_C": 28.4, "as_percent_of_their_mean_size": 270.0, "equal_times_give_the_opposite_sign_in": ["PBEsol"]}, "from_that_mean": {"r²SCAN": {"sign": "as of holes", "Hall_density_1e22_per_cm3": 0.721, "Hall_density_per_atom": 0.106, "Hall_mobility_for_each_nm_of_path_cm2_V_s": 1.1}, "LAK": {"sign": "as of holes", "Hall_density_1e22_per_cm3": 0.781, "Hall_density_per_atom": 0.115, "Hall_mobility_for_each_nm_of_path_cm2_V_s": 1.24}, "HSE06": {"sign": "as of holes", "Hall_density_1e22_per_cm3": 0.297, "Hall_density_per_atom": 0.0436, "Hall_mobility_for_each_nm_of_path_cm2_V_s": 2.48}, "r²SCAN with spin–orbit coupling": {"sign": "as of holes", "Hall_density_1e22_per_cm3": 0.878, "Hall_density_per_atom": 0.129, "Hall_mobility_for_each_nm_of_path_cm2_V_s": 0.891}}, "by_band_in_r²SCAN_for_equal_paths": {"about": "The bands near the Fermi level, upwards in energy, but for those with next to no part. Two that a screw axis sticks together on a face of the zone count as one.", "bands": [{"percent_of_the_conductivity": 1.4, "part_of_the_mean_Hall_coefficient_1e-10_m3_C": 3.78}, {"percent_of_the_conductivity": 4.3, "part_of_the_mean_Hall_coefficient_1e-10_m3_C": 8.46}, {"percent_of_the_conductivity": 47.5, "part_of_the_mean_Hall_coefficient_1e-10_m3_C": 47.5}, {"percent_of_the_conductivity": 44.0, "part_of_the_mean_Hall_coefficient_1e-10_m3_C": -44.5}, {"percent_of_the_conductivity": 2.9, "part_of_the_mean_Hall_coefficient_1e-10_m3_C": -6.63}]}, "magnetoresistance": {"about": "The rise of the resistivity in a field, in % and to no finer than 0.001, for equal paths. It depends only on the field times the path. A mean is over fields and currents along x, y and z. These values have no lab check.", "transverse_mean": {"r²SCAN": {"100 T nm": 6.7, "1000 T nm": 200.0}, "PBEsol": {"100 T nm": 4.9, "1000 T nm": 160.0}, "LAK": {"100 T nm": 5.5, "1000 T nm": 170.0}, "HSE06": {"100 T nm": 6.7, "1000 T nm": 200.0}, "r²SCAN with spin–orbit coupling": {"100 T nm": 6.3, "1000 T nm": 200.0}}, "longitudinal_mean": {"r²SCAN": {"100 T nm": 4.1, "1000 T nm": 76.0}, "PBEsol": {"100 T nm": 3.3, "1000 T nm": 77.0}, "LAK": {"100 T nm": 3.2, "1000 T nm": 66.0}, "HSE06": {"100 T nm": 4.1, "1000 T nm": 76.0}, "r²SCAN with spin–orbit coupling": {"100 T nm": 4.0, "1000 T nm": 78.0}}}, "Fermi_surface": {"r²SCAN": {"rho_lambda_1e-16_ohm_m2": 78.9, "mean_speed_1e5_m_s": 6.87, "ballistic_conductance_1e15_S_m2": {"(001)": 0.0953, "(110)": 0.0947, "(111)": 0.0934}}, "PBEsol": {"rho_lambda_1e-16_ohm_m2": 40.8, "mean_speed_1e5_m_s": 7.3, "ballistic_conductance_1e15_S_m2": {"(001)": 0.187, "(110)": 0.183, "(111)": 0.177}}, "LAK": {"rho_lambda_1e-16_ohm_m2": 64.3, "mean_speed_1e5_m_s": 7.01, "ballistic_conductance_1e15_S_m2": {"(001)": 0.117, "(110)": 0.116, "(111)": 0.115}}, "HSE06": {"rho_lambda_1e-16_ohm_m2": 84.6, "mean_speed_1e5_m_s": 6.77, "ballistic_conductance_1e15_S_m2": {"(001)": 0.089, "(110)": 0.0883, "(111)": 0.0867}}, "r²SCAN with spin–orbit coupling": {"rho_lambda_1e-16_ohm_m2": 79.8, "mean_speed_1e5_m_s": 6.7, "ballistic_conductance_1e15_S_m2": {"(001)": 0.0941, "(110)": 0.0939, "(111)": 0.0923}}}, "at_0_K": {"Hall_coefficient_1e-10_m3_C": {"r²SCAN": {"equal_mean_free_paths": -3.72, "equal_relaxation_times": 128.0}, "PBEsol": {"equal_mean_free_paths": -10.1, "equal_relaxation_times": 33.1}, "LAK": {"equal_mean_free_paths": 1.92, "equal_relaxation_times": 89.9}, "HSE06": {"equal_mean_free_paths": 7.96, "equal_relaxation_times": 141.0}, "r²SCAN with spin–orbit coupling": {"equal_mean_free_paths": -5.8, "equal_relaxation_times": 118.0}}, "largest_change_of_a_component_with_finer_meshes_and_sheets_in_r²SCAN": {"equal_mean_free_paths": {"1e-10_m3_C": 0.25, "percent_of_the_largest_component": 6.7}, "equal_relaxation_times": {"1e-10_m3_C": 0.31, "percent_of_the_largest_component": 0.2}}}, "copper_calculated_likewise": {"Hall_coefficient_at_295_K_1e-10_m3_C": {"with_the_phonons'_scattering": {"r²SCAN": -0.399, "PBEsol": -0.389, "RPBE": -0.477}, "equal_mean_free_paths": {"r²SCAN": -0.357, "PBEsol": -0.358, "LAK": -0.35, "HSE06": -0.375}, "equal_relaxation_times": {"r²SCAN": -0.452, "PBEsol": -0.453, "LAK": -0.444, "HSE06": -0.472}}, "transverse_magnetoresistance_at_100_T_nm_percent": {"r²SCAN": 0.027, "PBEsol": 0.027, "LAK": 0.027, "HSE06": 0.028}}, "structure_in_r²SCAN": {"conventional_cell": {"lengths_A": [6.172, 6.172, 6.172], "angles_deg": [90.0, 90.0, 90.0]}, "primitive_vectors_A": [[0.0, 3.086, 3.086], [3.086, 0.0, 3.086], [3.086, 3.086, 0.0]], "fractional_sites": [["Li", 0.75, 0.75, 0.75], ["Li", 0.5, 0.5, 0.5], ["Ga", 0.0, 0.0, 0.0], ["Ga", 0.25, 0.25, 0.25]]}, "notes_on_the_results": {"doubts": ["At 0 K, finer settings move r²SCAN's Hall tensor for equal paths by over 5% of its largest component.", "In r²SCAN its bands' parts of the mean Hall coefficient for equal paths nearly cancel, so unequal scattering could change even its sign."]}, "run_times": ["r²SCAN relaxation of the crystal, with a search for lower electronic states, in our DFT code (4 atoms): 38 s on 32 vCPUs (Intel Xeon).", "r²SCAN Fermi sheets at 295 K, with their orbits in a magnetic field, in our DFT code (4 atoms): 309 s on 16 vCPUs (Intel Xeon).", "r²SCAN Fermi sheets at 0 K, with their orbits in a magnetic field, in our DFT code, 2 runs (4 atoms): 19 to 43 s each on 16 vCPUs (Intel Xeon).", "PBEsol Fermi sheets at 295 K, with their orbits in a magnetic field, in our DFT code (4 atoms): 92 s on 16 vCPUs (AMD EPYC).", "PBEsol Fermi sheets at 0 K, with their orbits in a magnetic field, in our DFT code (4 atoms): 13 s on 16 vCPUs (Intel Xeon).", "LAK Fermi sheets at 295 K, with their orbits in a magnetic field, in our DFT code (4 atoms): 189 s on 16 vCPUs (Intel Xeon).", "LAK Fermi sheets at 0 K, with their orbits in a magnetic field, in our DFT code (4 atoms): 13 s on 16 vCPUs (AMD EPYC).", "HSE06 Fermi sheets at 295 K, with their orbits in a magnetic field, in our DFT code (4 atoms): 175 s on 16 vCPUs (Intel Xeon).", "HSE06 Fermi sheets at 0 K, with their orbits in a magnetic field, in our DFT code (4 atoms): 16 s on 16 vCPUs (AMD EPYC).", "r²SCAN with spin–orbit coupling Fermi sheets at 295 K, with their orbits in a magnetic field, in our DFT code, in which at least one calculation stopped for want of memory: 72 s on 16 vCPUs (Intel Xeon).", "r²SCAN with spin–orbit coupling Fermi sheets at 295 K, with their orbits in a magnetic field, in our DFT code (4 atoms): 36 s on 16 vCPUs (AMD EPYC 9755).", "r²SCAN with spin–orbit coupling Fermi sheets at 0 K, with their orbits in a magnetic field, in our DFT code (4 atoms): 23 s on 16 vCPUs (Intel Xeon).", "r²SCAN phonons and their Hall coefficient, in our DFT code (4 atoms): 1,174 s on 32 vCPUs (AMD EPYC 9755).", "PBEsol relaxation of the crystal, with a search for lower electronic states, in our DFT code (4 atoms): 9 s on 32 vCPUs (AMD EPYC).", "PBEsol phonons and their Hall coefficient, in our DFT code (4 atoms): 273 s on 32 vCPUs (AMD EPYC).", "RPBE relaxation of the crystal, with a search for lower electronic states, in our DFT code (4 atoms): 29 s on 32 vCPUs (Intel Xeon).", "RPBE phonons and their Hall coefficient, in our DFT code (4 atoms): 1,578 s on 32 vCPUs (Intel Xeon).", "r²SCAN with spin–orbit coupling Fermi sheets at 295 K, for the sum over their triangles, in our DFT code (4 atoms): 322 s on 16 vCPUs (Intel Xeon)."]}